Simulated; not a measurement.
{"formula": "Mg2HgTe3", "space_group": "Cc", "property": "point defect", "of": {"defect": "interstitial H"}, "method": {"name": "r²SCAN+rVV10 supercell at one k-point, searched from several starting structures in PBEsol, corrected for its size, and set against HSE06's band edges", "program": "VASP 6.6.1, with our DFT code for the band edges and the permittivity, and pydefect 0.10.1 for the correction", "known_error": "Hydrogen's levels were 0.07 eV from measured ones on average in eight semiconductors; formation energies were 0.5 eV off for Schottky and Frenkel pairs, nearly all in halides, and a like calculation of neutral oxygen vacancies was 0.8 eV off."}, "notes": ["H₂ is taken as no richer than at 1000 K and 1 bar, and all else is at 0 K.", "Only its likeliest places were calculated, so a lower one may have been missed. Only the nearest neighbours are listed, so longer bonds may be left out.", "The remaining notes are on the crystal's structure and ground state.", "The gap in r²SCAN+rVV10 is typically 20 to 30% too narrow, by our tests.", "With spin–orbit coupling a gap in r²SCAN+rVV10 is usually too narrow, so it needn't be nearer the real one than the gap without."], "structure": {"cell": {"a": 7.917, "b": 13.709, "c": 7.936, "beta": 109.59}, "sites": [["Mg", "4a", 0, 0.0827, 0], ["Mg", "4a", 0.0044, 0.2496, 0.5006], ["Hg", "4a", 0.0025, 0.4159, 0.9991], ["Te", "4a", 0.3739, 0.0854, 0.1207], ["Te", "4a", 0.3771, 0.253, 0.6286], ["Te", "4a", 0.3832, 0.4161, 0.128]], "relaxed_in": "r²SCAN+rVV10", "starting_structure": "a calculated one from the Alexandria database"}, "values": {"host_band_gap_eV": 2.08, "stable_charges": [1, -1], "transition_levels": [{"charges": "+1/-1", "above_valence_band_eV": 1.25, "below_conduction_band_eV": 0.82}], "formation_energy_with_fermi_level_at_valence_band_top_eV": {"+1": 0.58, "-1": 3.09}, "formation_energy_with_fermi_level_in_mid_gap_eV": 1.61, "growth_for_these_energies": {"favours_the_defect": "most", "chemical_potentials_from_elements_at_0_K_eV": {"H": -0.71}, "in_equilibrium_with": ["H₂ gas at 1000 K and 1 bar"]}}, "ground_state": {"method": "r²SCAN+rVV10", "program": "our DFT code", "energy_above_hull_meV_per_atom": 12, "magnetic_order": "none"}, "notes_on_the_results": {"notes": ["Charges from +1 to −1 were calculated, in a supercell of 48 atoms whose images lie 12.1 Å apart. There, at one mean-value k-point, away from Γ, VASP relaxed a range of defect structures with PBEsol, and then, with r²SCAN+rVV10, the best at each charge that the defect held. A relaxation stops, often at its first step in the second functional, once it is predicted to gain under 4 meV more in the first or 8 meV in the second, and that gain is counted. One that runs out of steps may have up to 50 meV left. The size correction (after Kumagai and Oba) uses a static permittivity of 10.3 to 11.1 by axis.", "Aligned by the mean electrostatic potential, HSE06's valence-band top lies 0.25 eV below r²SCAN+rVV10's, and its conduction-band bottom 0.12 eV above r²SCAN+rVV10's, whose gap is 1.71 eV with the supercell's settings. These values leave out spin–orbit coupling, which narrows the ground state's gap by 0.24 eV. Unless it is said below, a deep level stays put while those edges move, so its depth changes by that edge's shift.", "The level (+1/−1) takes more than one electron at once (negative U), and there the charge 0 lies 0.30 eV higher with its electron self-trapped (and its self-interaction taken out).", "At a charge of +1, it has 1 Te at 1.69 Å, and one Hg atom has moved 0.7 Å away from it. At a charge of −1, it has 3 Mg at 2.00 to 2.05 Å, and 3 Mg atoms have moved 0.6 to 0.8 Å towards it.", "The following capture's numbers are only for information, and aren't settled, since one of its two states is never stable. At a charge of 0 the defect can capture a hole from the valence-band top, which frees 1.56 eV. The atoms then move, and give 0.66 eV to phonons, so the emission peaks at 0.90 eV. Of that relaxation, 0.09 eV is the correction for the cell's size, mostly for the ions' polarisation beyond it. The motion and its forces are only those within the cell. By the forces that set off that motion, the phonons' mean energy is 107 meV, and so the Huang–Rhys factor is 6.2. That makes the band 0.63 eV wide at half its height in the cold, and 0.64 eV at 300 K. The two states' parabolas cross 0.30 eV up, which is the classical barrier to capture without light. Any error in HSE06's gap passes into these energies. This capture is at the level (+1/0), 1.56 eV above the valence-band top and 0.52 eV below the conduction-band bottom. That isn't among the levels above, since the state at a charge of 0 misses being stable by 0.30 eV where it comes nearest. In that state the electron traps itself. 28% of its orbital is on one Te, with 26% on one Hg, 26% in all on three more Te and 6% on one H, up to 5.3 Å away. The first Te's bond to H, of 1.69 Å, lengthens by 0.22 Å, its 2 bonds to Mg, of 2.85 Å, shorten by 0.08 Å, and its bond to Hg, of 2.95 Å, shortens by 0.09 Å. The Te moves 0.19 Å relative to those neighbours.", "The best structure at a charge of +1 came from the search for a trapped electron, one of whose distortions stays when the electron is taken out. That search was then made again. Each of those new best structures, as PBEsol had it, was also relaxed at the charges beside its own, which gave a new or lower structure at a charge of 0. Such a structure was kept in place of the first search's only if r²SCAN+rVV10 put it over 0.05 eV lower, both with and without the size correction and the band edges' moves. As a check, the structure that traps the electron was relaxed in r²SCAN+rVV10 without it, at a charge of +1. It ended level with the state that is counted, or 0.01 eV above it with the size correction.", "With the Fermi level at the valence-band top, the formation energy is 2.13 eV at a charge of 0. By these runs that charge is never stable."]}, "run_times": {"this_property": ["Our DFT code, r²SCAN single point, 2 runs (12 atoms): 13 s (3×3×3 k-mesh) and 30 s (96 k-points) on 4 vCPUs (AMD EPYC).", "Our DFT code, r²SCAN single point with band energies (12 atoms, 3×3×3 k-mesh, bands at 80 k-points): 18 s on 16 vCPUs (AMD EPYC).", "Our DFT code, r²SCAN single point with band energies, 4 runs (12 atoms): from 15 s (3×3×3 k-mesh, bands at 8 k-points) to 34 s (60 k-points, bands at 4 k-points) on 4 vCPUs (AMD EPYC), summing to 85 s.", "Our DFT code, HSE06 single point with band energies (12 atoms, 3×3×3 k-mesh, bands at 3 k-points): 2.5 min on 16 vCPUs (AMD EPYC).", "Our DFT code, r²SCAN DFPT Γ-point phonons, permittivity and Born charges with their ground state (12 atoms, 36 k-points, 6×6×6 k-mesh for the density and further k-points of its own for the field's response): 3.6 min on 16 vCPUs (AMD EPYC).", "pydefect, finite-size charge corrections, 27 runs: 2 to 4 s each on 4 vCPUs, summing to 77 s.", "Its runs, timed or not, include those on the perfect crystal, and any on an element, but not those behind its hull of competing phases."]}}